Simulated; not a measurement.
{"formula": "CoO2", "space_group": "C2/m", "property": "magnetic ordering temperature, exchange couplings and magnons", "method": {"name": "r²SCAN+U+rVV10 (U = 2.3 eV on Co) fit to collinear orders' energies, with a classical Monte Carlo", "program": "The DFT code and UppASD 6.0.2", "known_error": "On oxides and fluorides with a U it was mostly too low, and came within a quarter of the measured ordering temperature for 7 of 9 in our first test but only 1 of 11 in a second, where it gave 0.1 to 2 times the measured one, and it was far too high for a ferromagnetic iodide."}, "notes": ["The couplings are from the energies of collinear orders, with the relaxed crystal held. 11 runs were made, in cells of up to 24 atoms. The k-meshes have 36 to 80 points.", "The magnons are from linear spin-wave theory without anisotropy.", "The Curie–Weiss temperature is much rougher than an ordering temperature, and can have the wrong sign where couplings compete.", "A coupling's neighbours are the number of such pairs that an atom of its first site has, on average.", "With the same couplings, quantum spins S would have mean-field and Curie–Weiss temperatures (S + 1)/S times as large as these classical ones.", "With a U the couplings and magnons may still be too strong. Classical spins order too low, which can hide that in the temperature.", "The remaining notes are on the crystal's structure and ground state.", "In our tests on oxides, the gap in r²SCAN with a U missed measured ones by 0.5 eV on average, and was about as often too wide as too narrow.", "r²SCAN+U+rVV10 can choose the wrong magnetic order, or give one to a crystal that really has none."], "caution": "Some of these results are doubtful; see the notes after them.", "structure": {"cell": {"a": 4.895, "b": 2.783, "c": 4.68, "beta": 111.01}, "sites": [["Co", "2a", 0, 0, 0], ["O", "4i", 0.2597, 0, 0.7871]], "relaxed_in": "r²SCAN+U+rVV10 (U = 2.3 eV on Co)", "starting_structure": "a calculated one from the Materials Project"}, "values": {"neel_temperature_K": 35, "mean_field_temperature_K": 69, "curie_weiss_temperature_K": -93, "model_keeps_the_order": true, "magnon_bandwidth_meV": 44, "fastest_magnon_speed_km_per_s": 16, "slowest_magnon_speed_km_per_s": 4.7, "mean_spins_with_what_they_induce_μB": {"Co": 1.0}, "chief_couplings": [{"pair": "Co–Co", "distance_Å": 2.78, "neighbours": 2, "spins": "parallel", "J_meV": -1.78}, {"pair": "Co–Co", "distance_Å": 2.82, "neighbours": 4, "spins": "opposed", "J_meV": -5.2}, {"pair": "Co–Co", "distance_Å": 4.65, "neighbours": 4, "spins": "parallel", "J_meV": 0.12}, {"pair": "Co–Co", "distance_Å": 4.68, "neighbours": 2, "spins": "opposed", "J_meV": 0.14}, {"pair": "Co–Co", "distance_Å": 5.43, "neighbours": 2, "spins": "opposed", "J_meV": -0.22}]}, "ground_state": {"method": "r²SCAN+U+rVV10", "program": "dft", "energy_above_hull_meV_per_atom": 200, "magnetic_order": "antiferromagnetic"}, "notes_on_the_results": {"notes": ["They are fitted to E = −Σ J e·e over pairs of unit vectors, so a positive J favours parallel spins. There are 5 couplings, out to 5.4 Å, which take in those of longer bonds. The fit has no separate term for 2 bonds within that reach, the shortest at 4.84 Å, so their couplings are either missing or taken in by others. The model lacks a coupling between spins two steps apart along a row of neighbours, at 5.6 Å, which no order in a merely doubled cell can show. The fit misses the energies by 0.00 meV per spin, where those energies span 21 meV per spin.", "All of one atom's couplings add up to: Co +17.9 meV. In such a sum each counts as positive where it favours this order. In the model, parallel spins lie 21 meV per spin above this order, with the structure held.", "In the model this order is stable against every small turn, so no spiral, canting or other order lies lower. But the coupling that the model lacks, two steps along a row, can turn such an order into a spiral, and usually lowers the ordering temperature. So a spiral isn't ruled out for the crystal.", "The remaining notes are on the crystal's structure and ground state.", "The crystal's structure is within 0.1 Å of space group R-3m.", "The crystal's relaxation began in space group P-1 with 12 atoms in the primitive cell, and ended within 0.03 Å of the higher symmetry of space group C2/m.", "Another structure of this formula, one from our own calculations in space group Pnnm, lies 85 meV per atom below the crystal.", "Another structure of this formula, in space group C2/m, lies 52 meV per atom below the crystal."]}, "run_times": {"this_property": ["r²SCAN+U+rVV10 single point, 11 runs (spin-polarised): from 9 s (12 atoms, 80 k-points) to 27 s (24 atoms, 40 k-points) on 16 vCPUs (Intel Xeon), summing to 3.4 min.", "UppASD, classical Heisenberg Monte Carlo temperature scan with the model's ground state and spin waves (8 spins and 56 couplings per cell, supercells of some thousands of spins): 41 s on 16 vCPUs (AMD EPYC).", "Together these used 65 vCPU-minutes."]}}